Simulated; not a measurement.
{"reaction": "[Co(NH₃)(H₂O)₅]²⁺ + NH₃ ⇌ [Co(NH₃)₂(H₂O)₄]²⁺ + H₂O", "what": "Binding of NH₃, to give Co(II) with 2 × ammonia, at a net charge of +2", "ligand": {"name": "ammonia", "as_a_neutral_molecule": "NH₃", "SMILES_without_its_movable_protons,_and_with_its_donors_numbered": "[NH3:1]"}, "about": "An equilibrium in water at 25 °C and infinite dilution, of the sort that decides what wet etches, cleans and polishes dissolve and keep in solution. A complex here has one central atom, and is given in its lowest form found, with whatever number of bound waters that has. Ions and ligands are crossed to fill series, so many of these species would really precipitate, polymerise or react further, or form too slowly to be seen, and none of that is considered.", "series": ["Binding of NH₃, to give M(II) with 2 × ammonia, at a net charge of +2", "Binding of L, with a charge of 0, to give Co(II) with 2 × L, at a net charge of +2", "Binding of NH₃, to give Co(II) with n × ammonia, at a net charge of +2"], "method": {"solvent": "There are two models of the water, both inside a continuum. The fuller one gives each solute 12 explicit outer waters, beyond any that are bound to its centre. The other has no outer waters. The continuum has no hydrogen bonds, and hydrates small or highly charged ions too weakly, so without outer waters a reaction that neutralises charge is often too favourable by many powers of ten.", "structures": "The learned potential OrbMol-v2, with a cheap continuum and corrections from DFT, searched the number of bound waters, the donors, the protons' places, the shape and the conformation. The lowest forms were then relaxed in B3LYP-D4 by PySCF, in C-PCM water with SMD's radii, with def2-SVP on H to F, def2-TZVP on heavier atoms (less the main groups' f functions), and diffuse functions on N, chalcogens and halogens. They were ranked by their free energy in ωB97M-V, the main method, less 8 kJ/mol for each bound water, which is our estimate of its gain from outer waters. The lowest was given outer waters, as were any close second and any likely form with one or two more bound waters, which may last only among outer ones. The lowest of those was then taken, by that method and the potential's vibrations, or by DFT's own where those were in doubt. It's used in every method. The model with no outer waters uses the form from which that cluster was begun, which needn't be its own lowest. Except under its clusters, a species is described below as it is with no outer waters.", "outer_waters": "The learned potential searched about 250 arrangements of the outer waters on that form, and B3LYP-D4 relaxed the whole of the likeliest cluster in which the solute keeps its protons and ligands. Its vibrations are from one-sided differences of DFT's forces, less the potential's estimate of their anharmonic error. A solute X has the chemical potential of X(H₂O)₁₂, less that of (H₂O)₁₂ at a twelfth of the liquid's concentration. One minimum so stands for the liquid's many arrangements. Bound waters may come off as it relaxes, which leaves more than 12 outer ones, and those further ones are subtracted at water's own chemical potential. The solute's conformation isn't searched again among the waters, so it may keep an inner hydrogen bond that they would really open. A free ligand, or an ion with only water's ligands, usually has the mean of two or three independent searches. Any CCSD(T) value with outer waters is ωB97M-V's, plus what CCSD(T) changes in the reaction without them, in which each proton is for this counted as H₃O⁺ less H₂O. There is none if a species has another form among the waters.", "free_energies": "All methods share the terms for nuclear motion: a rigid rotor with B3LYP-D4's unscaled harmonic vibrations, from differences of its forces, with Grimme's free-rotor entropy for modes under about 100 cm⁻¹. Small imaginary wavenumbers, which waters' nearly free turns often give, count as real. The terms include the spin's multiplicity and the symmetry number, which for a complex and its clusters is that of its donors on the nearest ideal polyhedron, halved if it's chiral and its ligand isn't. A linear complex has the whole molecule's, if that is larger. Other forms, conformers and orbital degeneracy aren't counted. Solutes are at 1 mol/L, and water is the pure liquid.", "energies": "Final energies are single points by PySCF, in the def2-TZVPD basis with density fitting, in SMD's continuum of water at 25 °C, with SMD18's radii for Br and I and at least 2 Å for each metal. Elements past Kr have def2's scalar-relativistic core potentials, and there is no other relativity, no spin–orbit coupling and no counterpoise correction. The second continuum is C-PCM, with 1.2 times the van der Waals radii (1.32 Å for H, and at least 2.4 Å for metals) and no surface tensions. The values in a vacuum are on the same structures. There most ions with two or more negative charges don't bind their last electrons, which only the basis holds in. Open shells are unrestricted. Several fillings of the centre's open shell were tried where its levels lie close.", "water": "With outer waters, a water molecule's chemical potential is the step from (H₂O)₁₂ to (H₂O)₁₃, by the means of about 16 searches of each. Without them, it's that of one molecule in the continuum, at 55.34 mol/L.", "properties": "Charges, spins and Wiberg's bond orders are of ωB97M-V's orbitals in SMD, in intrinsic atomic orbitals that are built on the free atoms' Hartree–Fock orbitals. The frontier levels are that calculation's too, where the lowest empty one is often a diffuse state, and the dipole is about the centre of mass.", "tests": "Of 464 species that were searched again with twice the starts, 13 came out over 14 kJ/mol lower with outer waters, which is 2.5 powers of ten in a constant, and 13 as much higher. The largest fall was 25 kJ/mol. Of 925 searches of outer waters on ions that had several, 1 ended over 25 kJ/mol above their middle one, or the lower of two. Such a stray is left out, but wouldn't be noticed in a complex with a ligand, which nearly always has only one. In 189 reactions with no outer waters, ωB97M-V/def2-QZVPPD was 2.9 kJ/mol from the main method on average (4.2% of their free energies' mean size). In 189 reactions with no outer waters, ωB97M-V by Psi4 was 0.9 kJ/mol from the main method on average (1.3% of their free energies' mean size).", "runs": "The runs below include those on rival forms, whose warnings needn't apply to the forms that are used."}, "results": [{"model": "with 12 outer waters", "equation": "[Co(NH₃)(H₂O)₅]²⁺ + NH₃ ⇌ [Co(NH₃)₂(H₂O)₄]²⁺ + H₂O", "known_error": "Against 553 binding constants that were measured, or follow from measured constants, ωB97M-V's values with 12 outer waters were 2.5 powers of ten off on average (50% of their mean size), with a mean error of +1.8. The other methods' average misses were: PBE0-D3(BJ) 3.3, r²SCAN-D4 2.9, CCSD(T) 2.5 (on 131). Between like-charged cases that differ only in the ion or the ligand, the 2741 changes were off by 67% of their measured mean size, and 92% of the 1754 of a power of ten or more had the right sign. Within one oxidation state, the 2708 changes were off by 67% of their measured mean size, and 92% of the 1736 of a power of ten or more had the right sign. The check of ωB97M-V, whose marks were 2 powers of ten, 50% and 85%, was missed. For the 270 with a ligand that we class, like this one, as binding by one donor, the mean error was +0.3, with a standard deviation of 1.9. For the 78 with this case's charges, the mean error was +2.4, with a standard deviation of 1.8. For the 52 with this ion, the mean error was +2.8, with a standard deviation of 2.4. For the 23 with this ligand, the mean error was +1.3, with a standard deviation of 1.1.", "scatter": "Independent searches of one solute's outer waters scatter by about 6 kJ/mol, which here is a standard deviation of about 1.5 in the value.", "log₁₀ K of binding": {"ωB97M-V": 3.7, "PBE0-D3(BJ)": 3.9, "r²SCAN-D4": 3.1}, "agreement": "The 3 methods agree in sign, and span 0.8, or 22% of ωB97M-V's value. They share the structures and the model of the water, whose errors aren't in that spread."}, {"model": "with no outer waters", "equation": "[Co(NH₃)(H₂O)₅]²⁺ + NH₃ ⇌ [Co(NH₃)₂(H₂O)₄]²⁺ + H₂O", "known_error": "Against 553 binding constants that were measured, or follow from measured constants, ωB97M-V's values with no outer waters were 9.3 powers of ten off on average (185% of their mean size), with a mean error of +9.3. The other methods' average misses were: PBE0-D3(BJ) 10.0, r²SCAN-D4 10.1, LC-ωPBE-D3(BJ) 10.4, CCSD(T) 9.1 (on 188). Between like-charged cases that differ only in the ion or the ligand, the 2741 changes were off by 121% of their measured mean size, and 93% of the 1754 of a power of ten or more had the right sign. Within one oxidation state, the 2708 changes were off by 120% of their measured mean size, and 93% of the 1736 of a power of ten or more had the right sign. The check of ωB97M-V, whose marks were 2 powers of ten, 50% and 85%, was missed. For the 270 with a ligand that we class, like this one, as binding by one donor, the mean error was +6.9, with a standard deviation of 5.1. For the 78 with this case's charges, the mean error was +4.3, with a standard deviation of 3.5. For the 52 with this ion, the mean error was +7.8, with a standard deviation of 5.1. For the 23 with this ligand, the mean error was +3.0, with a standard deviation of 1.5.", "log₁₀ K of binding": {"ωB97M-V": 3.8, "PBE0-D3(BJ)": 4.5, "r²SCAN-D4": 4.1, "LC-ωPBE-D3(BJ)": 4.8}, "agreement": "The 4 methods agree in sign, and span 1.0, or 26% of ωB97M-V's value. They share the structures and the model of the water, whose errors aren't in that spread.", "in_another_continuum": {"ωB97M-V in C-PCM": 3.8}}], "free_energy's_parts_kJ_per_mol": {"ωB97M-V energy in a vacuum": -35.1, "ωB97M-V SMD solvation": 1.1, "B3LYP-D4 nuclear motion, with spin and symmetry": 12.0, "total with no outer waters": -22.0, "ωB97M-V change to the model with outer waters": 0.7, "total with 12 outer waters": -21.3}, "species": [{"species": "[Co(NH₃)(H₂O)₅]²⁺", "spin": "quartet", "spins_tried": ["quartet"], "ωB97M-V_⟨S²⟩": 3.755, "coordination_number": 6, "shape": "octahedral", "opposite_each_other": ["H₂O and H₂O", "H₂O and H₂O", "H₂O and NH₃"], "bonds_to_the_centre": [{"donor": "NH₃", "B3LYP-D4_lengths_Å": [2.113], "ωB97M-V_bond_orders": [0.23]}, {"donor": "H₂O", "B3LYP-D4_lengths_Å": [2.131, 2.138, 2.141, 2.144, 2.149], "ωB97M-V_bond_orders": [0.16, 0.15, 0.15, 0.15, 0.15]}], "ωB97M-V_charges_e": {"Co": 1.42, "NH₃": 0.14, "H₂O, on average": 0.09}, "ωB97M-V_spin_on_the_centre": 2.8, "most_positive_proton": {"on": "O", "ωB97M-V_charge_e": 0.435, "B3LYP-D4_bond_length_Å": 0.971}, "ωB97M-V_levels_eV": {"highest filled": -10.351, "lowest empty": 0.38}, "ωB97M-V_dipole_D": 1.91, "ωB97M-V_SMD_solvation_energy_kJ_per_mol": -886.7, "B3LYP-D4_zero_point_energy_kJ_per_mol": 420.8, "symmetry_number": 4, "searched": {"relaxations by the learned potential": 396, "constitutions ranked by DFT": 15, "forms that DFT began to relax": 12}, "other_forms": [{"form": "[Co(NH₃)(H₂O)₄]²⁺", "spin": "quartet", "shape": "trigonal bipyramidal", "donors": {"NH₃": 1, "H₂O": 4}, "free_energy_above_it_with_no_outer_waters_kJ_per_mol": {"ωB97M-V": 18.9, "PBE0-D3(BJ)": 14.8, "r²SCAN-D4": 19.8, "LC-ωPBE-D3(BJ)": 13.1}}], "its_clusters_with_outer_waters": [{"hydrogen_bonds_given_to_the_outer_waters": 11, "hydrogen_bonds_taken_from_them": 4, "ωB97M-V_charge_on_them_e": 0.44, "B3LYP-D4_bonds_to_the_centre_Å": {"NH₃": [2.127], "H₂O": [2.125, 2.136, 2.143, 2.175, 2.2]}, "ωB97M-V_chemical_potential_less_that_with_no_outer_waters_kJ_per_mol": -15.9}]}, {"species": "NH₃", "spin": "singlet", "most_positive_proton": {"on": "N", "ωB97M-V_charge_e": 0.304, "B3LYP-D4_bond_length_Å": 1.023}, "ωB97M-V_most_negative_donor's_charge_e": -0.91, "ωB97M-V_levels_eV": {"highest filled": -10.225, "lowest empty": 1.528}, "ωB97M-V_dipole_D": 2.06, "ωB97M-V_SMD_solvation_energy_kJ_per_mol": -13.8, "B3LYP-D4_zero_point_energy_kJ_per_mol": 88.7, "symmetry_number": 3, "searched": {"relaxations by the learned potential": 88, "constitutions ranked by DFT": 1, "forms that DFT began to relax": 1}, "its_clusters_with_outer_waters": [{"hydrogen_bonds_given_to_the_outer_waters": 0, "hydrogen_bonds_taken_from_them": 1, "ωB97M-V_charge_on_them_e": -0.11, "ωB97M-V_chemical_potential_less_that_with_no_outer_waters_kJ_per_mol": 13.4}, {"hydrogen_bonds_given_to_the_outer_waters": 0, "hydrogen_bonds_taken_from_them": 1, "ωB97M-V_charge_on_them_e": -0.12, "ωB97M-V_chemical_potential_less_that_with_no_outer_waters_kJ_per_mol": 7.4}, {"hydrogen_bonds_given_to_the_outer_waters": 1, "hydrogen_bonds_taken_from_them": 1, "ωB97M-V_charge_on_them_e": -0.1, "ωB97M-V_chemical_potential_less_that_with_no_outer_waters_kJ_per_mol": 12.0}]}, {"species": "[Co(NH₃)₂(H₂O)₄]²⁺", "spin": "quartet", "spins_tried": ["quartet"], "ωB97M-V_⟨S²⟩": 3.755, "coordination_number": 6, "shape": "octahedral", "opposite_each_other": ["H₂O and H₂O", "H₂O and NH₃", "H₂O and NH₃"], "bonds_to_the_centre": [{"donor": "NH₃", "B3LYP-D4_lengths_Å": [2.131, 2.133], "ωB97M-V_bond_orders": [0.22, 0.22]}, {"donor": "H₂O", "B3LYP-D4_lengths_Å": [2.155, 2.157, 2.16, 2.167], "ωB97M-V_bond_orders": [0.15, 0.14, 0.14, 0.14]}], "ωB97M-V_charges_e": {"Co": 1.41, "NH₃, on average": 0.13, "H₂O, on average": 0.08}, "ωB97M-V_spin_on_the_centre": 2.79, "most_positive_proton": {"on": "O", "ωB97M-V_charge_e": 0.433, "B3LYP-D4_bond_length_Å": 0.971}, "ωB97M-V_levels_eV": {"highest filled": -9.973, "lowest empty": 0.431}, "ωB97M-V_dipole_D": 3.7, "ωB97M-V_SMD_solvation_energy_kJ_per_mol": -868.7, "B3LYP-D4_zero_point_energy_kJ_per_mol": 456.5, "symmetry_number": 2, "searched": {"relaxations by the learned potential": 528, "constitutions ranked by DFT": 19, "forms that DFT began to relax": 18}, "other_forms": [{"form": "[Co(NH₃)₂(H₂O)₃]²⁺", "spin": "quartet", "shape": "trigonal bipyramidal", "donors": {"NH₃": 2, "H₂O": 3}, "free_energy_above_it_with_no_outer_waters_kJ_per_mol": {"ωB97M-V": 10.0, "PBE0-D3(BJ)": 5.5, "r²SCAN-D4": 9.9, "LC-ωPBE-D3(BJ)": 3.8}}, {"form": "[Co(NH₃)₂(H₂O)₂]²⁺", "spin": "quartet", "shape": "tetrahedral", "donors": {"NH₃": 2, "H₂O": 2}, "free_energy_above_it_with_no_outer_waters_kJ_per_mol": {"ωB97M-V": 20.9, "PBE0-D3(BJ)": 11.5, "r²SCAN-D4": 21.5, "LC-ωPBE-D3(BJ)": 7.8}}], "B3LYP-D4_harmonic_wavenumbers_cm⁻¹": "51i 33 88 95 113 124 133 136 138 143 154 159 166 178 207 234 240 294 318 345 366 369 383 395 425 506 531 538 554 559 581 591 605 1197 1202 1583 1584 1585 1586 1586 1587 1588 1591 3450 3451 3560 3562 3563 3564 3751 3753 3754 3754 3829 3830 3830 3830", "B3LYP-D4_atoms_Å": "Co 0.000 0.000 0.000; N 0.476 -2.076 -0.120; H 0.080 -2.501 -0.963; H 1.485 -2.240 -0.160; H 0.122 -2.619 0.671; N -0.612 -0.152 2.036; H -0.035 -0.793 2.586; H -0.574 0.754 2.510; H -1.577 -0.482 2.123; O 0.547 0.216 -2.078; O -2.059 -0.274 -0.616; O 2.007 0.534 0.577; O -0.438 2.112 -0.014; H 1.475 0.038 -2.300; H 0.347 1.078 -2.478; H -2.465 -1.114 -0.349; H -2.203 -0.215 -1.575; H 2.537 -0.167 0.990; H 2.566 0.899 -0.128; H 0.027 2.639 -0.684; H -1.378 2.327 -0.126", "its_clusters_with_outer_waters": [{"hydrogen_bonds_given_to_the_outer_waters": 10, "hydrogen_bonds_taken_from_them": 3, "ωB97M-V_charge_on_them_e": 0.43, "B3LYP-D4_bonds_to_the_centre_Å": {"NH₃": [2.138, 2.141], "H₂O": [2.135, 2.18, 2.187, 2.203]}, "ωB97M-V_chemical_potential_less_that_with_no_outer_waters_kJ_per_mol": -13.4}], "the_first_cluster's_B3LYP-D4_atoms_Å": "Co 0.000 0.000 0.000; N 0.202 -2.121 -0.211; H -0.704 -2.583 -0.313; H 0.758 -2.377 -1.029; H 0.657 -2.544 0.605; N -0.592 -0.100 2.052; H -0.842 -1.045 2.356; H 0.139 0.230 2.685; H -1.409 0.488 2.224; O 0.501 0.331 -2.103; O -2.137 -0.178 -0.503; O 2.101 0.122 0.360; O -0.245 2.163 0.122; H 1.170 -0.316 -2.452; H 0.873 1.233 -2.234; H -2.534 -0.938 0.003; H -2.221 -0.402 -1.458; H 2.377 -0.192 1.255; H 2.529 0.999 0.237; H 0.160 2.615 -0.654; H -1.207 2.397 0.134; O -3.150 -2.178 0.976; H -3.475 -2.932 0.461; H -2.483 -2.557 1.600; O -1.352 -3.204 2.771; H -1.579 -3.101 3.706; H -0.364 -3.166 2.730; O 1.352 -3.073 2.483; H 1.845 -2.246 2.708; H 1.871 -3.799 2.858; O 2.057 -1.598 -3.171; H 2.618 -2.076 -2.541; H 1.299 -2.204 -3.361; O 2.711 -0.733 2.877; H 3.647 -0.826 3.110; H 2.364 0.019 3.429; O 1.748 1.418 4.181; H 0.933 1.309 4.694; H 1.531 2.079 3.477; O -1.751 -0.711 -3.174; H -2.203 -0.261 -3.904; H -0.941 -0.179 -2.976; O 1.322 3.173 2.120; H 0.647 2.846 1.472; H 1.047 4.072 2.357; O 1.381 2.917 -1.945; H 1.431 3.683 -2.536; H 2.153 2.971 -1.333; O 3.140 2.681 0.118; H 4.075 2.899 0.249; H 2.656 3.021 0.907; O -0.254 -2.992 -3.723; H -0.488 -3.678 -3.079; H -0.882 -2.252 -3.549; O -2.942 2.324 0.216; H -2.858 1.391 -0.097; H -3.404 2.795 -0.494"}], "run_times": ["a search by a learned potential (OrbMol-v2, with a cheap continuum), with single points by B3LYP-D4 in C-PCM water in PySCF, 6 runs (3 to 24 atoms): 18 to 271 s each on 8 vCPUs (AMD EPYC, Intel Xeon).", "relaxation of the likeliest forms by B3LYP-D4 in C-PCM water, in PySCF, 4 runs (21 to 24 atoms): 889 to 1,112 s each on 8 vCPUs (AMD EPYC, Intel Xeon).", "a search by a learned potential (OrbMol-v2, with a cheap continuum), with single points and forces by B3LYP-D4 in C-PCM water in PySCF, 2 runs (23 to 24 atoms): 322 to 394 s each on 8 vCPUs (AMD EPYC, Intel Xeon).", "relaxation of the likeliest forms by B3LYP-D4 in C-PCM water, in PySCF, 2 runs (3 to 4 atoms): 17 to 23 s each on 4 vCPUs (AMD EPYC).", "vibrations by B3LYP-D4 in C-PCM water, in PySCF, 2 runs (3 to 4 atoms): 5 to 7 s each on 4 vCPUs (AMD EPYC).", "def2-TZVPD single points in PySCF, in four functionals in SMD water, and in ωB97M-V also in C-PCM and a vacuum, 10 runs (3 to 21 atoms): 11 to 589 s each on 4 vCPUs (AMD EPYC, Intel Xeon).", "vibrations by B3LYP-D4 in C-PCM water, in PySCF, 5 runs (15 to 21 atoms): 137 to 442 s each on 16 vCPUs (AMD EPYC, Intel Xeon).", "a search of outer waters by a learned potential (OrbMol-v2, with a cheap continuum), 5 runs (40 to 57 atoms): 514 to 1,446 s each on 32 vCPUs (AMD EPYC).", "relaxation with outer waters by B3LYP-D4 in C-PCM water, in PySCF, 5 runs (40 to 57 atoms): 252 to 2,228 s each on 16 vCPUs (AMD EPYC).", "vibrations with outer waters by B3LYP-D4 in C-PCM water, in PySCF, 9 runs (40 to 57 atoms): 763 to 2,634 s each on 32 vCPUs (AMD EPYC, Intel Xeon).", "def2-TZVPD single points in PySCF, in three functionals in SMD water, 2 runs (56 to 57 atoms): 1,530 to 1,683 s each on 16 vCPUs (Intel Xeon).", "def2-TZVPD single points in PySCF, in three functionals in SMD water, 3 runs (40 atoms): 663 to 699 s each on 8 vCPUs (AMD EPYC)."]}